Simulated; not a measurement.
{"reaction": "Hf(iBu)4 → Hf(iBu)3 + iBu", "what": "Loss of iBu from tetraisobutylhafnium as a radical, in the gas", "ligands": {"iBu": "isobutyl"}, "about": "Each species is calculated as one uncharged molecule in vacuum, in its lowest form found, whatever its form in a real solid, liquid or vapour. Molecules are chosen to fill series, and some have never been made.", "series": ["Loss of iBu from M(iBu)4 as a radical, in the gas", "Loss of X from HfX4 as a radical, in the gas", "Loss of iBu from Hf(iBu)Z3 as a radical, in the gas"], "method": {"program": "The DFT code, in Gaussian basis sets, with all electrons and scalar relativity (X2C).", "structures": "Shapes, conformers and spins were searched with the learned potential OrbMol-v2. The lowest few of each spin were then relaxed in PBE0-D3(BJ), which also gave the harmonic vibrations. That used x2c-TZVPPall on C and H, and the energies' basis on other atoms.", "energies": "Single points on those structures, each with a search for lower electronic states, in x2c-TZVPPall (quadruple zeta from K on) with added diffuse functions, and with no counterpoise correction. Open shells are unrestricted, and so is a singlet where that lowers it. Each species has the spin that is lowest in ωB97M-V, which is the main method. ωB97M(2) is a double hybrid. Its second-order term can fail badly for a partly filled d shell, above all in the first row.", "thermal_terms": "An ideal gas at 1 bar, of rigid rotors with PBE0-D3(BJ)'s unscaled harmonic vibrations. The entropy of modes under about 100 cm⁻¹ is damped by Grimme's formula. Only one conformer counts, so entropies and free energies of floppy molecules are rough. All the methods share these terms, and the spin–orbit shift.", "charges_and_bond_orders": "Intrinsic charges and spin populations come from the DFT code's own form of intrinsic atomic orbitals, and bond orders are Wiberg–Mayer indices in similar orbitals.", "spin_orbit_coupling": "Its shift is that of self-consistent two-component PBE0, in a triple-zeta basis with spin–orbit core potentials on heavy atoms. A light degenerate radical has its first-order lowering instead, and a free F, Cl or Br atom has its hydride's shift plus that lowering (an atom's from the DFT code's built-in PBE atom)."}, "check_against_measurements": "This reaction counts as unchecked, as the check had too few cases like it. On 30 measured transition metals' bond enthalpies (nearly all to F, Cl or methyl, and none of them to Zr or Hf), ωB97M-V is off by a mean of 18 kJ/mol (4.8%), and passes the marks that were set beforehand.", "check_of_the_search": "Of 139 random reactions that were searched again, with 2.5 times the effort and other random starts, 0 of 263 species and 2 of 32 saddles came out over 4 kJ/mol lower. The largest fall in a barrier was 41 kJ/mol (13%). The reaction enthalpies moved by a mean of 0.1 kJ/mol (0.04%). That leaves out 1 whose repeat hadn't ended.", "products_less_reactants": {"enthalpy_at_298_K_kJ_per_mol": {"ωB97M-V": 334.7, "PBE0-D3(BJ)": 315.1, "r²SCAN-D4": 304.3, "ωB97M(2)": 334.6}, "agreement": "The 4 values agree on its sign. They span 30 kJ/mol, or 9% of ωB97M-V's.", "its_parts_kJ_per_mol": {"ωB97M-V electronic energy": 344.8, "spin–orbit shift": -0.1, "PBE0-D3(BJ) zero-point energy": -11.0, "heating to 298 K": 1.0}, "PBE0-D3(BJ)_entropy_at_298_K_J_per_mol_K": 206, "ωB97M-V_Gibbs_energy_at_1_bar_kJ_per_mol": {"298 K": 273, "500 K": 229, "700 K": 185}, "D3(BJ)_dispersion's_part_of_PBE0's_value_kJ_per_mol": 21.2}, "the_broken_bond_in_PBE0-D3(BJ)": {"ligand": "iBu", "distances_Å": {"Hf–C": 2.21}, "bond_order": 0.85, "relaxed_force_constant_N_per_m": 181, "ligand's_intrinsic_charge_e": -0.37, "ligand's_Bader_charge_e": -0.56, "electronic_energy_to_part_the_unrelaxed_fragments_kJ_per_mol": 378, "their_relaxation_afterwards_kJ_per_mol": {"the rest": -12, "the ligand": -40}}, "ceilings_on_the_rate": {"method": "A rough ceiling, as no path was searched: the equilibrium constant, times the rate at which the two products would rejoin if every collision of hard spheres 5 Å across did so, and at most kT/h. A barrier to rejoining, a change of spin or the need to line up makes the real rate lower, perhaps by powers of ten. It's the forward rate alone, in the high-pressure limit, so a small molecule at a reactor's pressure can be far slower, and a surface far faster. The rates aren't checked against measurements, and an error of 10 kJ/mol changes one 8-fold at 300 °C. The methods share their entropies, whose error can be tenfold too, and isn't in the spread.", "200 °C": {"log10_of_the_rate_per_s": {"ωB97M-V": -16.2, "PBE0-D3(BJ)": -14.0, "r²SCAN-D4": -12.8, "ωB97M(2)": -16.2}, "spread_across_methods_in_powers_of_ten": 3.4, "in_ωB97M-V": {"set_by": "the products' parting", "ΔH_kJ_per_mol": 333, "log10_of_the_prefactor_of_exp(−ΔH/RT)_per_s": 20.6}}, "300 °C": {"log10_of_the_rate_per_s": {"ωB97M-V": -9.7, "PBE0-D3(BJ)": -7.9, "r²SCAN-D4": -6.9, "ωB97M(2)": -9.7}, "spread_across_methods_in_powers_of_ten": 2.8, "in_ωB97M-V": {"set_by": "the products' parting", "ΔH_kJ_per_mol": 332, "log10_of_the_prefactor_of_exp(−ΔH/RT)_per_s": 20.6}}, "400 °C": {"log10_of_the_rate_per_s": {"ωB97M-V": -5.1, "PBE0-D3(BJ)": -3.6, "r²SCAN-D4": -2.8, "ωB97M(2)": -5.1}, "spread_across_methods_in_powers_of_ten": 2.4, "in_ωB97M-V": {"set_by": "the products' parting", "ΔH_kJ_per_mol": 331, "log10_of_the_prefactor_of_exp(−ΔH/RT)_per_s": 20.6}}}, "species": [{"species": "Hf(iBu)4", "name": "tetraisobutylhafnium", "formula": "C16H36Hf", "spin": "singlet", "starts_relaxed": {"by the learned potential": 60, "by DFT, until clearly higher": 2}, "in_PBE0-D3(BJ)": {"bonds_to_the_centre": [{"ligand": "iBu", "count": 4, "distances_Å": {"Hf–C": 2.206}, "bond_order": 0.86, "relaxed_force_constant_N_per_m": 184, "ligand's_intrinsic_charge_e": -0.36}], "angles_degrees": {"C–Hf–C": [108, 109, 113]}, "centre's_charge_e": {"intrinsic": 1.47, "Bader": 2.27}, "dipole_moment_D": 0.28, "highest_filled_level_eV": -6.73, "orbital_gap_eV": 6.26, "zero_point_energy_kJ_per_mol": 1256.8, "entropy_at_298_K_J_per_mol_K": 729, "strongest_harmonic_infrared_bands_[cm⁻¹,km/mol]": [[1192, 96], [3018, 87], [3025, 212], [3088, 184], [3112, 324]], "atoms_Å": "Hf 0.000 0.000 0.000; C -0.135 -0.483 4.579; C 0.042 -0.873 3.117; C -0.793 -2.106 2.796; C -0.298 0.278 2.168; H 0.139 -1.301 5.252; H 0.480 0.383 4.831; H -1.177 -0.219 4.778; H 1.097 -1.139 2.973; H -1.859 -1.881 2.885; H -0.618 -2.469 1.778; H -0.569 -2.931 3.476; H -1.354 0.562 2.311; H 0.280 1.176 2.443; C 0.754 3.529 -2.847; C 0.176 2.220 -2.323; C 0.578 1.063 -3.230; C 0.587 1.943 -0.875; H 1.847 3.488 -2.848; H 0.455 4.369 -2.217; H 0.425 3.736 -3.869; H -0.917 2.307 -2.359; H 1.660 0.903 -3.193; H 0.094 0.124 -2.940; H 0.306 1.252 -4.271; H 0.269 2.768 -0.222; H 1.690 1.939 -0.817; C -4.130 -0.592 -1.973; C -2.871 0.132 -1.511; C -3.232 1.269 -0.563; C -1.863 -0.816 -0.862; H -3.887 -1.395 -2.672; H -4.645 -1.041 -1.119; H -4.829 0.089 -2.468; H -2.404 0.575 -2.400; H -2.358 1.870 -0.291; H -3.964 1.948 -1.006; H -3.663 0.874 0.362; H -1.602 -1.630 -1.555; H -2.349 -1.316 -0.004; C 4.076 -2.010 -0.710; C 3.063 -0.914 -0.402; C 3.434 -0.202 0.893; C 1.631 -1.450 -0.338; H 5.092 -1.613 -0.782; H 3.839 -2.510 -1.651; H 4.065 -2.768 0.079; H 3.120 -0.178 -1.215; H 3.372 -0.893 1.739; H 4.453 0.191 0.858; H 2.768 0.640 1.108; H 1.394 -2.005 -1.259; H 1.568 -2.198 0.472"}}, {"species": "Hf(iBu)3", "name": "triisobutylhafnium", "formula": "C12H27Hf", "spin": "doublet", "⟨S²⟩_in_ωB97M-V": 0.751, "starts_relaxed": {"by the learned potential": 48, "by DFT, until clearly higher": 2}, "in_PBE0-D3(BJ)": {"bonds_to_the_centre": [{"ligand": "iBu", "count": 2, "distances_Å": {"Hf–C": 2.183}, "bond_order": 0.89, "relaxed_force_constant_N_per_m": 168, "ligand's_intrinsic_charge_e": -0.36}, {"ligand": "iBu", "count": 1, "distances_Å": {"Hf–C": 2.2}, "bond_order": 0.87, "relaxed_force_constant_N_per_m": 176, "ligand's_intrinsic_charge_e": -0.37}], "angles_degrees": {"C–Hf–C": [110, 117, 119]}, "centre's_charge_e": {"intrinsic": 1.09, "Bader": 1.73}, "centre's_intrinsic_spin_population": 0.99, "dipole_moment_D": 0.21, "highest_filled_level_eV": -4.49, "orbital_gap_eV": 3.29, "zero_point_energy_kJ_per_mol": 939.5, "entropy_at_298_K_J_per_mol_K": 621, "strongest_harmonic_infrared_bands_[cm⁻¹,km/mol]": [[2993, 71], [3031, 106], [3097, 100], [3106, 177], [3114, 158]], "atoms_Å": "Hf 0.000 0.000 0.000; C 2.995 -2.236 -0.690; C 1.633 -2.652 -1.225; C 1.470 -2.233 -2.679; C 0.503 -2.092 -0.367; H 3.119 -1.149 -0.733; H 3.804 -2.680 -1.274; H 3.125 -2.544 0.350; H 1.597 -3.750 -1.196; H 0.499 -2.543 -3.074; H 1.536 -1.145 -2.779; H 2.245 -2.674 -3.310; H -0.468 -2.503 -0.696; H 0.613 -2.435 0.684; C -0.036 3.568 -1.008; C 1.038 2.712 -1.666; C 0.616 2.288 -3.065; C 1.365 1.492 -0.814; H -0.241 4.469 -1.591; H 0.265 3.881 -0.005; H -0.976 3.015 -0.917; H 1.934 3.338 -1.770; H -0.289 1.675 -3.029; H 1.396 1.696 -3.551; H 0.408 3.154 -3.698; H 2.181 0.908 -1.271; H 1.770 1.813 0.174; C -2.553 -0.529 -2.580; C -2.820 0.596 -1.589; C -4.317 0.848 -1.459; C -2.167 0.297 -0.238; H -3.021 -0.330 -3.547; H -1.482 -0.672 -2.750; H -2.955 -1.474 -2.204; H -2.370 1.510 -1.996; H -4.519 1.673 -0.773; H -4.769 1.091 -2.424; H -4.820 -0.040 -1.066; H -2.638 -0.604 0.193; H -2.397 1.106 0.480"}}, {"species": "iBu", "name": "isobutyl radical", "formula": "C4H9", "smiles": "[CH2]C(C)C", "spin": "doublet", "⟨S²⟩_in_ωB97M-V": 0.753}], "run_times": ["search over shapes, conformers and spins, with the learned potential OrbMol-v2, 3 runs (13 to 53 atoms): 25 to 1,512 s each on 4 vCPUs (AMD EPYC).", "PBE0-D3(BJ) relaxations and vibrations, in the DFT code (53 atoms): 852 s on 32 vCPUs (AMD EPYC).", "single points in four functionals, with PBE0's charges and bond orders, in the DFT code (53 atoms): 270 s on 32 vCPUs (AMD EPYC).", "PBE0-D3(BJ) relaxations and vibrations, in the DFT code (40 atoms): 1,198 s on 16 vCPUs (AMD EPYC).", "single points in four functionals, with PBE0's charges and bond orders, in the DFT code (40 atoms): 664 s on 16 vCPUs (AMD EPYC).", "PBE0-D3(BJ) relaxations and vibrations, in the DFT code (13 atoms): 43 s on 4 vCPUs (AMD EPYC).", "single points in four functionals, with PBE0's charges and bond orders, in the DFT code (13 atoms): 35 s on 4 vCPUs (AMD EPYC).", "PBE0 single points without and with spin–orbit coupling, in the DFT code, 2 runs (40 to 53 atoms): 62 to 214 s each on 16 vCPUs (AMD EPYC).", "PBE0 single points without and with spin–orbit coupling, in the DFT code (13 atoms): 27 s on 4 vCPUs (AMD EPYC).", "PBE0-D3(BJ) single points of the two unrelaxed fragments, in the DFT code (40 atoms): 35 s on 16 vCPUs (AMD EPYC)."]}